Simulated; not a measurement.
{"formula": "Pt7Sn", "space_group": "Fm-3m", "property": "Mössbauer parameters", "of": {"nucleus": "119Sn"}, "method": {"name": "r²SCAN", "program": "dft", "known_error": "In our tests its isomer shifts missed 27 measured ones by 0.12 mm/s on average, and its splittings were typically a quarter off, and too large for tin(II)."}, "notes": ["The parameters are for atoms at rest. Velocities are for the γ ray of 23.87 keV.", "The isomer shift is against CaSnO₃ or SnO₂, from the density at the nucleus by a straight line that is fitted to the measured shifts of 27 sites. How well it ranks similar crystals hasn't been tested.", "The values leave out spin–orbit coupling."], "structure": {"cell": {"a": 7.967}, "sites": [["Pt", "4a", 0, 0, 0], ["Pt", "24d", 0, 0.25, 0.25], ["Sn", "4b", 0.5, 0.5, 0.5]], "relaxed_in": "r²SCAN", "starting_structure": "a calculated one, made by putting other elements into a structure from the Materials Project or the Crystallography Open Database and relaxing it with the learned potential PET-OMat"}, "values": {"sites": {"Sn": {"isomer_shift_mm_per_s": 1.52, "quadrupole_splitting_mm_per_s": 0}}}, "ground_state": {"method": "r²SCAN", "program": "dft", "energy_above_hull_meV_per_atom": 10, "magnetic_order": "none"}, "notes_on_the_results": {"notes": ["By Löwdin's projections, Sn's valence shell holds 1.44 s and 2.60 p electrons. These counts move charge from anions to cations, so they compare only between sites with like neighbours, and to about 0.03 electron. In a few test crystals an s electron was worth about +3.6 mm/s of shift, and a p electron −0.4."]}, "run_times": {"this_property": ["r²SCAN single point with electric field gradients, 2 runs (8 atoms): 14 s (12×12×12 k-mesh) and 19 s (15×15×15 k-mesh) on 4 vCPUs (AMD EPYC).", "r²SCAN single point (8 atoms, 9×9×9 k-mesh): 10 s on 4 vCPUs (AMD EPYC).", "Together these used 2.9 vCPU-minutes."]}}